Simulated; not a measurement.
{"property": "energy of a planar fault", "host": "AlN", "host_structure": "wurtzite", "fault": "I2 stacking fault on (0 0 0 1)", "condition": "10×10²⁰ free electrons per cm³", "series": ["The I2 stacking fault on (0 0 0 1) in wurtzite AlN, by free carriers"], "definition": "The energy is the excess over the perfect crystal, for each unit of the fault's area. A negative energy means that the faulted crystal lies below the perfect one. The carriers have a uniform background of opposite charge in place of dopants, in the neutral crystal's lattice. The smearing weakens their binding, and a deep level can draw only on the carriers of this short cell.", "method": "r²SCAN, with plane waves and PAW, in a periodic cell of 40 atoms with no vacuum, and one fault in its 50 Å. The stacking defines the structure, so none was searched for. The atoms and the cell relaxed along the normal, keeping the threefold symmetry. The plane waves faded out smoothly about a cutoff of 510 eV, with Gaussian smearing of 0.1 eV, and energies are taken to zero width. It was relaxed on 16×16×1 (generalised) k-points, and its energy is on 33×33×3 (generalised). The DFT code's search for lower electronic states ran on each final structure, on the coarser mesh, and included magnetic ones. HSE06, PBEsol and LDA repeated it as single points on r²SCAN's structures, at 480, 480 and 480 eV. The structures were scaled by 1.002 for PBEsol and 0.994 for LDA, which brings the pure host to that functional's own volume. HSE06 took the coarser mesh, and its energies add r²SCAN's change from that to the finer one. There is no spin–orbit coupling, and no vibration or temperature. Neighbours are listed out to 2.30 Å, or to 1.22 times the nearest one's distance if that is more.", "known_errors": "Against measured intrinsic, I2 and single Shockley faults in 20 semiconductors, the median error was 10% (6 mJ/m²) in r²SCAN, 11% in HSE06, 18% in PBEsol and 29% in LDA. r²SCAN missed by a factor of 1.7 to 4.6 in ZnO, where it was low, and in GaN, InN, BeO, ZnS and ZnSe, where it was high. Other stackings' energies weren't checked. Cells half as long again moved 14 faults' energies by 1.2 mJ/m² (0.5%) on average, and at most by 9 (2.5%). The effect of strain or of carriers hasn't been checked against measurements.", "fault_energy_mJ_per_m2": {"r2SCAN": -37.2, "HSE06": -45.1, "PBEsol": -44.3, "LDA": -79.7}, "agreement": "The methods agree on the sign. They span 42.5, or 82% of their mean size.", "at_the_fault_r2SCAN": {"energy_for_each_cell_of_the_plane_meV": -19.4, "area_of_that_cell_ang2": 8.36, "on_the_coarser_mesh_mJ_per_m2": -39.0, "expansion_along_the_normal_ang": 0.005, "layers_by_cubic_or_hexagonal_stacking": "hhhhhhhhhcchhhhhhhhh", "nearest_inequivalent_atoms": [{"element": "N", "height_ang": -5.32, "stacking": "hexagonal", "neighbours_ang": "1 Al at 1.881, 3 Al at 1.898", "bader_charge_e": -2.51}, {"element": "Al", "height_ang": -4.7, "stacking": "hexagonal", "neighbours_ang": "1 N at 1.876, 3 N at 1.898", "bader_charge_e": 2.5}, {"element": "N", "height_ang": -2.82, "stacking": "hexagonal", "neighbours_ang": "1 Al at 1.876, 3 Al at 1.899", "bader_charge_e": -2.51}, {"element": "Al", "height_ang": -2.2, "stacking": "cubic", "neighbours_ang": "1 N at 1.889, 3 N at 1.899", "bader_charge_e": 2.49}, {"element": "N", "height_ang": -0.31, "stacking": "cubic", "neighbours_ang": "1 Al at 1.889, 3 Al at 1.895", "bader_charge_e": -2.54}, {"element": "Al", "height_ang": 0.3, "stacking": "cubic", "neighbours_ang": "3 N at 1.895, 1 N at 1.911", "bader_charge_e": 2.48}, {"element": "N", "height_ang": 2.21, "stacking": "cubic", "neighbours_ang": "3 Al at 1.884, 1 Al at 1.911", "bader_charge_e": -2.54}, {"element": "Al", "height_ang": 2.78, "stacking": "hexagonal", "neighbours_ang": "3 N at 1.884, 1 N at 1.915", "bader_charge_e": 2.49}, {"element": "N", "height_ang": 4.7, "stacking": "hexagonal", "neighbours_ang": "3 Al at 1.880, 1 Al at 1.915", "bader_charge_e": -2.51}, {"element": "Al", "height_ang": 5.26, "stacking": "hexagonal", "neighbours_ang": "3 N at 1.880, 1 N at 1.911", "bader_charge_e": 2.5}]}, "perfect_crystal_r2SCAN": {"space_group": "P6_3mc (186)", "unstrained_cell_to_which_the_indices_refer": {"a_ang": 3.107, "b_ang": 3.107, "c_ang": 4.979, "alpha": 90.0, "beta": 90.0, "gamma": 120.0}, "bulk_modulus_at_fixed_shape_and_sites_GPa": 211, "unstrained_gap_eV": 4.91, "atoms": [{"element": "N", "neighbours_ang": "3 Al at 1.888, 1 Al at 1.899", "bader_charge_e": -2.52}, {"element": "Al", "neighbours_ang": "3 N at 1.888, 1 N at 1.899", "bader_charge_e": 2.5}]}, "structure_r2SCAN": {"space_group": "R3m (160)", "cell_ang": [[3.107, 0.0, 0.0], [1.554, 2.691, 0.0], [-1.554, -0.897, 49.795]], "atoms_ang": ["Al 0.000 0.000 -0.011", "N 0.000 0.000 1.889", "Al 1.554 0.897 2.478", "N 1.554 0.897 4.377", "Al 0.000 0.000 4.967", "N 0.000 0.000 6.865", "Al 1.554 0.897 7.456", "N 1.554 0.897 9.353", "Al 0.000 0.000 9.946", "N 0.000 0.000 11.841", "Al 1.554 0.897 12.438", "N 1.554 0.897 14.329", "Al 0.000 0.000 14.931", "N 0.000 0.000 16.817", "Al 1.554 0.897 17.427", "N 1.554 0.897 19.308", "Al 0.000 0.000 19.927", "N 0.000 0.000 21.803", "Al 1.554 0.897 22.427", "N 1.554 0.897 24.316", "Al 3.107 1.794 24.925", "N 3.107 1.794 26.836", "Al 0.000 0.000 27.410", "N 0.000 0.000 29.325", "Al 3.107 1.794 29.888", "N 3.107 1.794 31.799", "Al 0.000 0.000 32.370", "N 0.000 0.000 34.276", "Al 3.107 1.794 34.853", "N 3.107 1.794 36.757", "Al 0.000 0.000 37.340", "N 0.000 0.000 39.241", "Al 3.107 1.794 39.827", "N 3.107 1.794 41.727", "Al 0.000 0.000 42.316", "N 0.000 0.000 44.215", "Al 3.107 1.794 44.805", "N 3.107 1.794 46.704", "Al 0.000 0.000 47.295", "N 0.000 0.000 49.194"]}, "run_times": ["r²SCAN relaxation of the perfect crystal, in the DFT code (4 atoms): 10 s on 8 vCPUs (AMD EPYC).", "r²SCAN relaxation of a fault, with single points of it and of the perfect crystal, in the DFT code, in which at least one calculation stopped for want of memory (40 atoms): 519 s on 16 vCPUs (AMD EPYC).", "HSE06 single points on r²SCAN's structures, in the DFT code (40 atoms): 799 s on 16 vCPUs (AMD EPYC).", "PBEsol search for the perfect crystal's volume, in the DFT code (4 atoms): 4 s on 8 vCPUs (AMD EPYC).", "PBEsol single points on r²SCAN's structures, in the DFT code (40 atoms): 894 s on 16 vCPUs (Intel Xeon).", "LDA search for the perfect crystal's volume, in the DFT code (4 atoms): 4 s on 8 vCPUs (AMD EPYC).", "LDA single points on r²SCAN's structures, in the DFT code (40 atoms): 245 s on 32 vCPUs (Intel Xeon)."]}